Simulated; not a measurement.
{"formula": "Sc2Co3Cu", "space_group": "R-3m", "property": "Bader charges", "method": {"name": "r²SCAN, with Bader's analysis of the density", "program": "our DFT code", "known_error": "In our tests on over 100 crystals, our DFT code's and VASP's mean charges of an element differed by 0.01 e in the median, and by about 0.3 e at most, in perchlorates, where our DFT code's match a calculation with all the electrons."}, "notes": ["A Bader charge is not an oxidation state: in a salt it's usually smaller, and in an alloy it also counts how the atoms share the space.", "Our own script averages the atoms' charges, and gives any maximum of the density on a bond between two like atoms of a non-metal or metalloid to those atoms.", "Electrons between the atoms, as in an electride, count as an atom's unless the density has a maximum there.", "The remaining notes are on the crystal's structure and ground state.", "r²SCAN can give a metal moments that are too large, or that the real one lacks, and can choose the wrong order."], "structure": {"cell": {"a": 4.828, "c": 12.523}, "sites": [["Sc", "6c", 0, 0, 0.3817], ["Co", "9d", 0.5, 0, 0.5], ["Cu", "3a", 0, 0, 0]], "relaxed_in": "r²SCAN", "starting_structure": "a calculated one, made by putting other elements into a structure from the Materials Project or the Crystallography Open Database and relaxing it with the learned potential PET-OMat"}, "values": {"mean_charges_e": {"Sc": 1.48, "Co": -0.73, "Cu": -0.77}, "mean_basin_volumes_Å3": {"Sc": 11.0, "Co": 15.6, "Cu": 15.6}}, "ground_state": {"method": "r²SCAN", "program": "our DFT code", "energy_above_hull_meV_per_atom": 0, "magnetic_order": "ferromagnetic"}, "run_times": {"this_property": ["Our DFT code, r²SCAN single point with Bader charges (6 atoms, 1,200 k-points, spin-polarised): 65 s on 4 vCPUs (AMD EPYC)."]}}